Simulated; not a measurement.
{"formula": "Mg3AgAu2", "space_group": "P4/mmm", "property": "optical response and colour of a metal", "method": {"name": "r²SCAN", "program": "dft", "known_error": "In our tests on 21 metals, its reflectance near 633 nm missed the measured one by 4 percentage points in the median, but by 19 to 28 in copper, TiN and AuAl₂, and in an earlier test by 38 in VN."}, "notes": ["The spectrum is that of independent particles, without local fields or spin–orbit coupling. The free electrons' damping isn't calculated, but taken as 0.1 eV. The transitions between bands are smeared by 0.1 eV, and their lifetimes, which would smooth peaks and dips, are left out.", "A reflectance is a flat surface's at normal incidence, and the colour is that of its mirror reflection in daylight. They and ε are means over polarisations. The film is free-standing and has that mean ε, and the sunlight is AM1.5G. The sphere is far smaller than the wavelength, and a value for a range is a mean over photon energy. The dip is the lowest clear local minimum from 390 to 750 nm, and its place is only rough.", "r²SCAN puts the filled d bands of Au too high, so any transitions from them begin too low, in a true metal by some tenths of an eV.", "The lowest plasmon is taken as the first energy at which ε₁ rises through zero with an ε₂ under 2, or under 5 if that zero is sharp. The strongest peak of energy loss can lie far higher."], "structure": {"cell": {"a": 3.286, "c": 9.816}, "sites": [["Mg", "1a", 0, 0, 0], ["Mg", "2g", 0, 0, 0.3278], ["Ag", "1d", 0.5, 0.5, 0.5], ["Au", "2h", 0.5, 0.5, 0.1657]], "relaxed_in": "r²SCAN", "starting_structure": "a calculated one from the Alexandria database"}, "values": {"unscreened_plasma_energy_of_free_electrons_eV": 8.14, "least_unscreened_plasma_energy_over_polarisations_eV": 7.89, "polarisation_of_plasmon_and_onset": "none, as they are those of the mean ε", "lowest_plasmon_eV": 7.82, "interband_onset_eV": null, "reflectance_percent": {"450 nm": 86, "550 nm": 86, "633 nm": 84, "650 nm": 83}, "permittivity_at_633_nm": {"ε1": -30, "ε2": 17}, "dip_in_reflectance": {"wavelength_nm": 740, "reflectance_percent": 76}, "interband_ε2": {"0.5 eV": 37, "0.75 eV": 28, "1 eV": 24, "1.25 eV": 25, "1.5 eV": 21, "2 eV": 14, "3 eV": 2.8, "5 eV": 3.0}, "plasmonic_quality_−ε1/ε2_at_633_nm": 1.7, "colour_CIELAB": {"L*": 94, "a*": -1, "b*": 0, "C*": 1}, "sunlight_absorbed_by_an_opaque_piece_percent": 15, "daylight_through_a_10_nm_film_percent": 23, "width_of_hyperbolic_range_eV": 0.0, "absorption_of_a_small_sphere_in_water_um2_per_um3": {"400 to 700 nm": 7.9, "700 to 1350 nm": 2.4}, "mean_interband_ε2_from_800_to_2500_nm": 26}, "ground_state": {"method": "r²SCAN", "program": "dft", "energy_above_hull_meV_per_atom": 11, "magnetic_order": "none"}, "notes_on_the_results": {"notes": ["The free electrons' plasma energy is 8.14 eV (8.3 across c and 7.9 along c). With the transitions between bands, the lowest plasmon lies at 7.82 eV, where the mean ε₁ rises through zero and ε₂, with the free electrons' part, is 1.7. By axis, the lowest plasmons are: 7.77 eV across c and 7.90 eV along c.", "Up to 8 eV, the mean ε₂ of the transitions between bands has a local peak of 3.6 at 5.3 eV. It is already over 1 at 0.3 eV, the lowest energy that is looked at, so no onset is given. A clear window, in which it stays under 1 just above the plasmon, is looked for only where the plasmon lies under 5 eV.", "Between 0.5 and 5 eV, a small sphere of it in water absorbs with its most prominent peak at 4.01 eV, where its cross-section for each volume is 246 μm² per μm³ and ε is −3.4 + 1.6i for the polarisation that absorbs most. The sphere's plasmon needs ε₁ near −3.5 and a small ε₂.", "From 7.77 eV to 7.90 eV, ε₁ is negative for one polarisation and positive for another. But to count as hyperbolic it has to be larger in size than ε₂ in both, and no such range is 0.05 eV wide. Within that stretch it comes nearest at 7.85 eV, where ε is 0.06 + 1.7i across c and −0.05 + 1.6i along c.", "The remaining notes are on the crystal's structure and ground state.", "The crystal lies 11 meV per atom above another structure of this formula, one from Alexandria in space group P-3m1."]}, "run_times": {"this_property": ["r²SCAN single point with independent-particle optics (6 atoms, 588 k-points, 147-point k-mesh for the optics, 78 bands, k·p interpolation between the k-points): 39 s on 4 vCPUs (AMD EPYC)."]}}